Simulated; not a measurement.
{"formula": "Ca4PdAu3", "space_group": "I4/mmm", "property": "orbital make-up of the electronic states", "method": {"name": "r²SCAN, with Löwdin's projections of the states", "program": "our DFT code", "known_error": "In our tests on 61 crystals, our DFT code and VASP agreed within 0.05 eV on a centre and 1 point on a share nine times in ten, but another choice of orbitals often changes a share by 10 to 60% of itself, and typically moves a centre by 0.1 eV, or by 0.3 for an early metal's d and 0.7 for a metal's p."}, "notes": ["Our DFT code projects the states on free atoms' orbitals, made orthogonal by Löwdin's method, and our own script averages over energy, so counts and shares are approximate.", "A shell's centre is the mean energy of the middle 80% of its filled states, over all its element's atoms, and its marks are the means around their 10% and 90% points. Its count includes its share of the bonds, so a formally empty shell has one too.", "Energies are from the Fermi level, and states are counted down to −12 eV. A shell may have gaps between its marks, so its centre is a mean and needn't be a level. Weight in a distant band can pull a mark far out, and the centre too.", "Densities of states are of both spins, and are converged to about 5%, except beside narrow peaks and in dips. Those at the Fermi level are averaged over about 0.1 eV, so beside a steep edge they take in its tail.", "The empty d shell of Ca is projected on for the shares, and not for the counts.", "The d shell of Ca is wide enough to take in part of the neighbours' states, so its weight at the Fermi level can be too high.", "These states are calculated without spin–orbit coupling, which would split Au 5d."], "caution": "Some of these results are doubtful; see the notes after them.", "values": {"filled_shells": {"Pd 4d": {"electrons_per_atom": 9.7, "centre_eV": -2.72, "lower_mark_eV": -3.3, "upper_mark_eV": -2.2}, "Au 5d": {"electrons_per_atom": 9.8, "centre_eV": -4.83, "lower_mark_eV": -5.3, "upper_mark_eV": -4.2}}, "states_at_the_fermi_level_per_eV_per_atom": 0.6, "mean_states_per_eV_per_atom_in_ranges_from_the_fermi_level": {"−1.5 to 0 eV": 0.28, "−0.3 to 0 eV": 0.51, "0 to 0.3 eV": 0.63, "0 to 1.5 eV": 0.56}, "shares_at_the_fermi_level_percent": {"Ca 3d": 53, "Au 5d": 3, "Pd 4d": 2, "the rest": 42}, "states_at_the_fermi_level_per_eV_per_atom_of_its_element": {"Ca 3d": 0.64, "Pd 4d": 0.1, "Au 5d": 0.042}}, "structure": {"cell": {"a": 5.063, "c": 14.351}, "sites": [["Ca", "8g", 0, 0.5, 0.1241], ["Pd", "2a", 0, 0, 0], ["Au", "2b", 0, 0, 0.5], ["Au", "4e", 0, 0, 0.2474]], "relaxed_in": "r²SCAN", "starting_structure": "a calculated one from the Alexandria database"}, "ground_state": {"method": "r²SCAN", "program": "our DFT code", "energy_above_hull_meV_per_atom": 37, "magnetic_order": "none"}, "notes_on_the_results": {"notes": ["Within 1.5 eV of the Fermi level the density of states, per eV and atom and averaged over about 0.1 eV, is highest (0.65) at +0.30 eV. Within 1.5 eV of the Fermi level it is lowest (0.19) at −1.40 eV.", "The rest of the states lies in shells that aren't named, such as most elements' outer s, or in no orbital, as between the atoms. At the Fermi level it is so large that the named shells are a poor description. Most metals' empty p shells aren't projected on, so their neighbours' counts and shares take in part of that weight.", "The remaining notes are on the crystal's structure and ground state.", "Another structure of this formula, one from OQMD in space group Pmm2, lies 35 meV per atom below the crystal."]}, "run_times": {"this_property": ["Our DFT code, r²SCAN single point with density of states, 2 runs (8 atoms, 8×8×8 k-mesh, 14×14×14 k-mesh for the density of states): 18 to 30 s each on 16 vCPUs.", "Of these, the runs added for the analysis of the shells (methods run: r²SCAN) used 8.0 vCPU-minutes.", "Of these, the runs added for the analysis of the Fermi level (methods run: r²SCAN) used 4.8 vCPU-minutes.", "A calculation may also rest on runs that weren't added for it."]}}